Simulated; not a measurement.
{"series": "The step along [001] on Rh(110)", "what_changes": "the terraces' width", "about": "These values are gathered from the members' own records, and the series may have further members that aren't given here. A pair of members is compared in the methods that have both. The methods disagree on it if two put it in opposite orders, each by more than any stated margin, and it's otherwise too close to tell if one is within that margin. Signs are counted likewise. A percentage is null where the mean size is within the margin. Agreement between methods doesn't show that they're right.", "quantities": [{"quantity": "the step's energy, in meV/Å", "methods_and_checks": ["Single points in VASP on PBEsol's structures, each stretched to the method's own bulk lattice, at 0 K and with no reconstruction. The slabs are about 18 Å thick, with 0.3 eV of smearing. The method missed our check against 13 measured step energies: r²SCAN+rVV10 was within 20% on Cu, Ag, Pt and Pb, but far off on TiN(111) and Nb(110). Its dipoles were 28% and 76% under two measured ones."], "members": [{"member": "4.0 Å, on (210)", "note": "In r²SCAN+rVV10, spin lowers the thinner slab by 5 meV for each period of step, so that method's values, which are without spin, aren't of its lowest state. The other methods weren't tried with spin. The thinner slab moves PBEsol's dipole of -0.006 debye by 0.008, so the dipoles are only rough.", "r²SCAN+rVV10": 83.1, "PBEsol": 81.8, "RPBE": 65.6, "LDA": 85.9}, {"member": "6.7 Å, on (320)", "note": "In r²SCAN+rVV10, spin lowers the thinner slab by 19 meV for each period of step, so that method's values, which are without spin, aren't of its lowest state. The other methods weren't tried with spin. The thinner slab moves PBEsol's dipole of 0.019 debye by 0.030, so the dipoles are only rough.", "r²SCAN+rVV10": 76.9, "PBEsol": 76.8, "RPBE": 61.1, "LDA": 80.8}, {"member": "9.3 Å, on (430)", "note": "A numerical check moves PBEsol's 289 meV by 34 meV, so the values may be off by about as much. In r²SCAN+rVV10, spin lowers the thinner slab by 49 meV for each period of step, so that method's values, which are without spin, aren't of its lowest state. The other methods weren't tried with spin. The thinner slab moves PBEsol's dipole of 0.022 debye by 0.044, so the dipoles are only rough.", "r²SCAN+rVV10": 77.2, "PBEsol": 76.5, "RPBE": 61.4, "LDA": 80.4}, {"member": "14.7 Å, on (650)", "note": "A numerical check moves PBEsol's 288 meV by 36 meV, so the values may be off by about as much. In r²SCAN+rVV10, spin lowers the thinner slab by 62 meV for each period of step, so that method's values, which are without spin, aren't of its lowest state. The other methods weren't tried with spin. The thinner slab moves PBEsol's dipole of 0.018 debye by 0.081, so the dipoles are only rough.", "r²SCAN+rVV10": 77.9, "PBEsol": 76.4, "RPBE": 61.6, "LDA": 80.2}], "agreement": {"margin": 3.0, "all methods": {"on_each_member's_sign": {"agree": 4, "disagree": 0}, "on_each_pair's_order": {"agree": 3, "disagree": 0, "too_close_to_tell": 3}}, "PBEsol against r²SCAN+rVV10": {"on_each_member's_sign": {"agree": 4, "disagree": 0}, "on_each_pair's_order": {"agree": 3, "disagree": 0, "too_close_to_tell": 3}, "mean_difference": -0.9, "mean_absolute_difference_as_percent_of_the_mean_size": 1.1, "mean_absolute_difference_in_changes_between_members_as_percent_of_their_mean_size": 24.9}, "RPBE against r²SCAN+rVV10": {"on_each_member's_sign": {"agree": 4, "disagree": 0}, "on_each_pair's_order": {"agree": 3, "disagree": 0, "too_close_to_tell": 3}, "mean_difference": -16.4, "mean_absolute_difference_as_percent_of_the_mean_size": 20.8, "mean_absolute_difference_in_changes_between_members_as_percent_of_their_mean_size": 29.0}, "LDA against r²SCAN+rVV10": {"on_each_member's_sign": {"agree": 4, "disagree": 0}, "on_each_pair's_order": {"agree": 3, "disagree": 0, "too_close_to_tell": 3}, "mean_difference": 3.05, "mean_absolute_difference_as_percent_of_the_mean_size": 3.9, "mean_absolute_difference_in_changes_between_members_as_percent_of_their_mean_size": 26.9}}}, {"quantity": "the step's dipole, in debye for each period", "methods_and_checks": ["Single points in VASP on PBEsol's structures, each stretched to the method's own bulk lattice, at 0 K and with no reconstruction. The slabs are about 18 Å thick, with 0.3 eV of smearing. The method missed our check against 13 measured step energies: r²SCAN+rVV10 was within 20% on Cu, Ag, Pt and Pb, but far off on TiN(111) and Nb(110). Its dipoles were 28% and 76% under two measured ones."], "members": [{"member": "4.0 Å, on (210)", "note": "In r²SCAN+rVV10, spin lowers the thinner slab by 5 meV for each period of step, so that method's values, which are without spin, aren't of its lowest state. The other methods weren't tried with spin. The thinner slab moves PBEsol's dipole of -0.006 debye by 0.008, so the dipoles are only rough.", "PBEsol": -0.006, "RPBE": -0.008, "LDA": -0.005}, {"member": "6.7 Å, on (320)", "note": "In r²SCAN+rVV10, spin lowers the thinner slab by 19 meV for each period of step, so that method's values, which are without spin, aren't of its lowest state. The other methods weren't tried with spin. The thinner slab moves PBEsol's dipole of 0.019 debye by 0.030, so the dipoles are only rough.", "PBEsol": 0.019, "RPBE": 0.012, "LDA": 0.021}, {"member": "9.3 Å, on (430)", "note": "A numerical check moves PBEsol's 289 meV by 34 meV, so the values may be off by about as much. In r²SCAN+rVV10, spin lowers the thinner slab by 49 meV for each period of step, so that method's values, which are without spin, aren't of its lowest state. The other methods weren't tried with spin. The thinner slab moves PBEsol's dipole of 0.022 debye by 0.044, so the dipoles are only rough.", "r²SCAN+rVV10": 0.012, "PBEsol": 0.022, "RPBE": 0.015, "LDA": 0.024}, {"member": "14.7 Å, on (650)", "note": "A numerical check moves PBEsol's 288 meV by 36 meV, so the values may be off by about as much. In r²SCAN+rVV10, spin lowers the thinner slab by 62 meV for each period of step, so that method's values, which are without spin, aren't of its lowest state. The other methods weren't tried with spin. The thinner slab moves PBEsol's dipole of 0.018 debye by 0.081, so the dipoles are only rough.", "PBEsol": 0.018, "RPBE": 0.009, "LDA": 0.021}]}]}